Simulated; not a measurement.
{"formula": "AgIn5Te8", "space_group": "C2", "property": "relaxed structure and formation energy", "method": {"name": "r²SCAN+rVV10", "program": "dft"}, "notes": ["A learned potential took the relaxation's first steps, and DFT finished it. No distortion of lower symmetry was looked for, except any that an order of spins or orbitals brings, so the crystal may be unstable against one.", "The values with spin–orbit coupling rest on a further run, with no atom moved. All the others leave it out.", "The hull is built from a list of measured and predicted phases of these elements, in the same method. Most of those were relaxed by a learned potential and then loosely by DFT, which in a few left the potential's cell as it was.", "In our tests the cohesive energies of 22 transition metals missed by 0.4 eV per atom on average, and a compound carries its elements' errors in proportion.", "A label such as In1 counts that element's sites, in the structure's order.", "The formation energy is relative to fcc Ag, fcc In and trigonal Te.", "The relaxed crystal is itself among the listed phases, one from the Materials Project.", "r²SCAN+rVV10 puts Cu's and Ag's filled d levels too high, so such a compound's gap is typically 0.6 to 1.1 eV too narrow, and can close.", "With spin–orbit coupling a gap in r²SCAN+rVV10 is usually too narrow, so it needn't be nearer the real one than the gap without."], "caution": "Some of these results are doubtful; see the notes after them.", "structure": {"cell": {"a": 8.858, "b": 12.461, "c": 8.863, "beta": 90.23}, "sites": [["Ag", "2a", 0, 0, 0], ["In", "2a", 0, 0.4843, 0], ["In", "2b", 0, 0.0081, 0.5], ["In", "2b", 0, 0.4939, 0.5], ["In", "4c", 0.2369, 0.2458, 0.2454], ["Te", "4c", 0.0185, 0.6318, 0.2478], ["Te", "4c", 0.0333, 0.1346, 0.7537], ["Te", "4c", 0.2425, 0.8598, 0.0234], ["Te", "4c", 0.2445, 0.8602, 0.4747]], "relaxed_in": "r²SCAN+rVV10", "before_relaxation": {"source": "a calculated one from the Materials Project", "space_group": "C2", "cell": {"a": 8.961, "b": 12.576, "c": 8.965, "beta": 90.24}, "sites": [["Ag", "2a", 0, 0, 0], ["In", "2a", 0, 0.4872, 0], ["In", "2b", 0, 0.0096, 0.5], ["In", "2b", 0, 0.4969, 0.5], ["In", "4c", 0.2368, 0.2479, 0.2459], ["Te", "4c", 0.0156, 0.6331, 0.2482], ["Te", "4c", 0.0284, 0.1337, 0.7538], ["Te", "4c", 0.2443, 0.863, 0.0193], ["Te", "4c", 0.2456, 0.864, 0.4783]]}}, "values": {"formation_energy_eV_per_atom": -0.401, "energy_above_hull_meV_per_atom": 0, "cohesive_energy_eV_per_atom": 3.0, "band_gap_eV": 0.54, "gap_is_direct": true, "least_direct_gap_eV": 0.54, "density_g_per_cm3": 5.78, "volume_Å3_per_atom": 34.94, "magnetic_order": "none", "formation_energy_with_spin_orbit_eV_per_atom": -0.397, "band_gap_with_spin_orbit_eV": 0.38, "least_direct_gap_with_spin_orbit_eV": 0.38, "dimensions_of_bonding": 3, "is_polar": true, "nearest_neighbours_Å": {"In–Te": 2.76, "Ag–Te": 2.77}, "neighbours": {"Ag": "4 Te (2 at 2.77 and 2 at 2.78 Å) [AgTe₄ tetrahedron, angles 102 to 114°]", "In1, In2, In3 and In4": "4 Te at 2.76 to 2.87 Å [InTe₄ tetrahedron, angles 100 to 120°]", "Te1 and Te4": "3 In at 2.82 to 2.87 Å", "Te2 and Te3": "2 In at 2.76 to 2.78 Å and 1 Ag at 2.77 to 2.78 Å"}, "lowest_mixture_of_other_formulas": [{"formula": "In2Te3", "space_group": "Cc", "share_of_atoms": 0.714, "formation_energy_eV_per_atom": -0.42, "structure_is_from": "our own calculations"}, {"formula": "AgInTe2", "space_group": "I-42d", "share_of_atoms": 0.286, "formation_energy_eV_per_atom": -0.325, "structure_is_from": "the Materials Project"}], "energy_above_that_mixture_meV_per_atom": -9}, "measured": ["Measured on AgIn5Te8 (alloy, I-42m): band gap 0.99 eV (UV-vis absorption).", "Measured on AgIn5Te8 (P-42m): formation enthalpy -507 kJ/mol (at 298 K, by electromotive force measurements).", "Measured on AgIn5Te8 (P-42m): formation enthalpy -507.1 kJ/mol (powder, 298 K, solid-state EMF at 420-489 K)."], "notes_on_the_results": {"notes": ["With a gap as narrow as this crystal's, r²SCAN+rVV10 can put the wrong valley lowest, as it does in Ge.", "Through its 4 Te, Ag shares corners with 8 In. Through their 4 Te, In1, In2 and In4 each share corners with 2 Ag and 6 In (In–Te–In 99 to 107°). Through its 4 Te, In3 shares corners with 8 In (In–Te–In 100 to 105°).", "Another structure of this formula, one from the Materials Project in space group P-42m, lies 4 meV per atom above the crystal, which counts as a tie, and has nearly the same volume.", "No moments survive from a start with parallel spins.", "The band gap is direct, at Γ."], "on_the_method": {"known_error": "On compounds with a large volume per atom in our tests, it missed measured formation enthalpies by 0.06 eV per atom and volumes by 1.7% on average. Its competing phases and elements may have used any of our builds. Put on one zero, their energies agreed within 0.13 meV per atom in nine of ten, but about one magnetic run in fifty ended in another state."}}, "run_times": {"relaxation_and_ground_state": ["The learned potential PET-MAD, first guess at the structure, which DFT may not use (14 atoms): 14 s on 4 vCPUs (AMD EPYC).", "r²SCAN+rVV10 single point, 3 runs (14 atoms): from 11 s (72 k-points) to 21 s (128 k-points) on 16 vCPUs (AMD EPYC), summing to 46 s.", "r²SCAN+rVV10 single point (14 atoms, 30 k-points): 24 s on 4 vCPUs (AMD EPYC).", "r²SCAN+rVV10 relaxation (14 atoms, 45 k-points, 6 steps): 29 s on 16 vCPUs (AMD EPYC).", "r²SCAN+rVV10 single point with band energies, 2 runs (14 atoms, 48 k-points): 14 s (bands at 15 k-points) and 31 s (bands at 87 k-points) on 16 vCPUs (AMD EPYC).", "r²SCAN+rVV10+SOC single point with band energies, 2 runs (14 atoms, 30 k-points): 29 s (bands at 11 k-points) and 30 s (with a search for the band edges over many further k-points) on 16 vCPUs (AMD EPYC).", "Together these used 50 vCPU-minutes."]}}